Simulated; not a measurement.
{"formula": "CaMg2MnH8", "space_group": "P-3m1", "property": "relaxed structure and formation energy", "method": {"name": "r²SCAN", "program": "dft", "known_error": "On compounds other than oxides and halides in our tests, it missed measured formation enthalpies by 0.06 eV per atom and volumes by 1.6% on average. Its competing phases and elements may have used any of our builds. Put on one zero, their energies agreed within 0.13 meV per atom in nine of ten, but about one magnetic run in fifty ended in another state."}, "notes": ["A learned potential took the relaxation's first steps, and DFT finished it. No distortion of lower symmetry was looked for, except any that an order of spins or orbitals brings, so the crystal may be unstable against one.", "The hull is built from a list of measured and predicted phases of these elements, in the same method. Most of those were relaxed by a learned potential and then loosely by DFT, which in a few left the potential's cell as it was.", "In our tests the cohesive energies of 22 transition metals missed by 0.4 eV per atom on average, and a compound carries its elements' errors in proportion.", "The formation energy leaves out zero-point energy, which matters with so much hydrogen.", "A label such as H1 counts that element's sites, in the structure's order.", "Our list of phases has no other structure of this formula, so none was compared.", "Its gap is called direct or indirect in the zone of the magnetic cell, which is twice as large as the crystal's primitive cell and folds its bands.", "r²SCAN can choose the wrong magnetic order, or give one to a crystal that really has none."], "caution": "Some of these results are doubtful; see the notes after them.", "values": {"formation_energy_eV_per_atom": -0.333, "energy_above_hull_meV_per_atom": 26, "cohesive_energy_eV_per_atom": 2.62, "band_gap_eV": 0.56, "gap_is_direct": false, "least_direct_gap_eV": 1.01, "density_g_per_cm3": 2.31, "volume_Å3_per_atom": 9.09, "magnetic_order": "antiferromagnetic", "kind_of_order_is_decided_in_this_method": false, "net_moment_μB_per_formula_unit": 0.0, "dimensions_of_bonding": 3, "is_polar": false, "nearest_neighbours_Å": {"Mn–H": 1.61, "Mg–H": 1.88, "Ca–H": 2.53}, "neighbours": {"Ca": "12 H (6 at 2.53 and 6 at 2.64 Å) [CaH₁₂ icosahedron]", "Mg": "10 H (1 at 1.88, 3 at 2.16 and 6 at 2.26 Å)", "Mn": "6 H at 1.61 Å [MnH₆ octahedron]", "H1": "1 Mg at 1.88 Å and 3 Ca at 2.64 Å", "H2": "1 Mn at 1.61 Å, 3 Mg (1 at 2.16 and 2 at 2.26 Å) and 1 Ca at 2.53 Å"}, "shortest_distances_of_other_pairs_Å": {"Mg–Mn": 2.73, "Mg–Mg": 3.07, "Ca–Mn": 3.08, "Ca–Mg": 3.46}, "lowest_mixture_of_other_formulas": [{"formula": "Mg3MnH7", "space_group": "P6_3/mmc", "share_of_atoms": 0.611, "formation_energy_eV_per_atom": -0.282, "structure_is_from": "the Materials Project"}, {"formula": "Ca2MnH6", "space_group": "Fm-3m", "share_of_atoms": 0.25, "formation_energy_eV_per_atom": -0.52, "structure_is_by_analogy": true}, {"formula": "CaH2", "space_group": "Pnma", "share_of_atoms": 0.083, "formation_energy_eV_per_atom": -0.673, "structure_is_from": "the Materials Project"}, {"formula": "H2", "share_of_atoms": 0.056}], "energy_above_that_mixture_meV_per_atom": 26}, "structure": {"cell": {"a": 4.523, "c": 6.156}, "sites": [["Ca", "1a", 0, 0, 0], ["Mg", "2d", "1/3", "2/3", 0.3685], ["Mn", "1b", 0, 0, 0.5], ["H", "2d", "1/3", "2/3", 0.063], ["H", "6i", 0.168, 0.832, 0.6496]], "relaxed_in": "r²SCAN", "before_relaxation": {"source": "a calculated one, made by putting other elements into a structure from the Materials Project or the Crystallography Open Database and relaxing it with the learned potential PET-OMat", "space_group": "P-3m1", "cell": {"a": 4.53, "c": 6.258}, "sites": [["Ca", "1a", 0, 0, 0], ["Mg", "2d", "1/3", "2/3", 0.3667], ["Mn", "1b", 0, 0, 0.5], ["H", "2d", "1/3", "2/3", 0.062], ["H", "6i", 0.1653, 0.8347, 0.6552]]}}, "notes_on_the_results": {"notes": ["Through its 12 H, Ca shares faces with 6 Mg and 2 Mn, edges with 6 Ca, and corners with 6 Mg. Through its 10 H, Mg shares faces with 3 Ca, 3 Mg and 3 Mn, and corners with 3 Ca and 6 Mg. Through its 6 H, Mn shares faces with 2 Ca and 6 Mg.", "The formation energy is relative to fcc Ca, hcp Mg, antiferromagnetic δ-Mn (lower in r²SCAN than its usual form) and H₂ molecules.", "The magnetic order is undecided, since the lowest states are too close to rank with confidence.", "The gap depends on the order: in r²SCAN and on the same k-points, another state, with a net moment of 1.0 μB per formula unit, has a gap that is 0.23 eV narrower.", "Without a U, the gap in r²SCAN of a compound with moments on an open d shell can be several times too narrow."]}, "run_times": {"relaxation_and_ground_state": ["r²SCAN single point, 6 runs: from 5 s (12 atoms, 144 k-points, light settings) to 14 s (12 atoms, 384 k-points, spin-polarised) on 4 vCPUs, summing to 47 s.", "r²SCAN single point, 7 runs (spin-polarised): from 3 s (24 atoms, 72 k-points, light settings) to 9 s (24 atoms, 192 k-points) on 16 vCPUs, summing to 41 s.", "r²SCAN relaxation (12 atoms, 240 k-points, spin-polarised, 6 steps): 12 s on 16 vCPUs (Intel Xeon).", "r²SCAN single point with band energies, 2 runs (24 atoms, 192 k-points, spin-polarised): 7 s (bands at 70 k-points) and 9 s (bands at 19 k-points) on 16 vCPUs.", "Together these used 22 vCPU-minutes."]}}